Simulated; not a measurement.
{"formula": "Gd(CN2)Cl", "space_group": "P2_1/m", "property": "electric field gradients and quadrupole couplings", "method": {"name": "r²SCAN", "program": "dft", "known_error": "In our tests on 74 crystals, none a known magnet or with a U, 83 quadrupole couplings lay typically 10% from the measured ones, but small ones can be far off, and in four salts with nearly degenerate d orbitals Fe's Mössbauer splittings were mostly 1.6 to 3 times too large."}, "notes": ["The gradients are for atoms at rest. Vzz is the tensor's principal value of largest size. A coupling is the size of eQVzz/h, for the isotope's tabulated quadrupole moment Q (Stone, IAEA, INDC(NDS)-0833, 2021). A site's number counts its element's sites in the structure's order.", "Spin–orbit coupling is left out, which can move the gradients at and beside Gd. In our tests it moved some heavy elements' by next to nothing, and Bi's in Bi₂Se₃ by over half.", "The gradient at Gd is less sure than the known error says: in our tests on three metals, Gd's was 0.4 to 1.6 times the measured one.", "The gradients are those of the magnetic state, whose order, uneven filling of the orbitals or slight distortion can give a site a gradient or an asymmetry that the structure's symmetry forbids. Where it makes a site's atoms differ, the largest is given. An NQR line leaves out the hyperfine field of that order, which would split it.", "The remaining notes are on the crystal's structure and ground state.", "The gap in r²SCAN is typically 20 to 30% too narrow, by our tests.", "r²SCAN can choose the wrong magnetic order, or give one to a crystal that really has none."], "structure": {"cell": {"a": 5.32, "b": 3.75, "c": 7.397, "beta": 98.35}, "sites": [["Gd", "2e", 0.1607, 0.25, 0.234], ["C", "2e", 0.3522, 0.25, 0.8574], ["N", "2e", 0.1267, 0.25, 0.8825], ["N", "2e", 0.5734, 0.25, 0.837], ["Cl", "2e", 0.7522, 0.25, 0.4667]], "relaxed_in": "r²SCAN", "starting_structure": "a calculated one, made by putting other elements into a structure from the Materials Project or the Crystallography Open Database and relaxing it with the learned potential PET-OMat"}, "values": {"sites": {"Gd": {"Vzz_1e21_V_per_m2": -14.1, "asymmetry": 0.3, "isotope": "155Gd", "quadrupole_coupling_size_MHz": 434, "highest_NQR_line_MHz": 220}, "C": {"Vzz_1e21_V_per_m2": -4.14, "asymmetry": 0.26}, "N1": {"Vzz_1e21_V_per_m2": 2.0, "asymmetry": 0.42, "isotope": "14N", "quadrupole_coupling_size_MHz": 0.988, "highest_NQR_line_MHz": 0.844}, "N2": {"Vzz_1e21_V_per_m2": -0.87, "asymmetry": 0.77, "isotope": "14N", "quadrupole_coupling_size_MHz": 0.432, "highest_NQR_line_MHz": 0.407}, "Cl": {"Vzz_1e21_V_per_m2": 3.82, "asymmetry": 0.18, "Vzz_axis": "along c", "isotope": "35Cl", "quadrupole_coupling_size_MHz": 7.55, "highest_NQR_line_MHz": 3.79}}}, "ground_state": {"method": "r²SCAN", "program": "dft", "energy_above_hull_meV_per_atom": 0, "magnetic_order": "antiferromagnetic"}, "notes_on_the_results": {"notes": ["By Löwdin's projections, Cl's p orbital along the axis of Vzz holds 1.78 electrons, and the two across it 1.84 each on average. These counts move charge from anions to cations, so they compare only between sites with like neighbours, and to about 0.03 electron. In our tests an imbalance of under 0.2 electron followed the gradient poorly."]}, "run_times": {"this_property": ["r²SCAN single point with electric field gradients (20 atoms, 144 k-points, spin-polarised): 64 s on 16 vCPUs (Intel Xeon).", "r²SCAN single point (20 atoms, 144 k-points, spin-polarised): 2.2 min on 16 vCPUs (Intel Xeon).", "Together these used 52 vCPU-minutes."]}}